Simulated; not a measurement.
{"material": "amorphous SiO₂/largely crystalline HfO₂ with an oxide layer of 75% Pb and 25% Th", "family": "dipole layers between amorphous silica and largely crystalline hafnia", "design": {"dopant": "Pb", "codopant": "Th", "share": 25}, "added_cations_1e14_per_cm2": {"Pb": 5.44, "Th": 1.81}, "method": "Learned potentials made this structure. NEP89 quenched the two films, and PET-MAD relaxed them, and then, with every mass set to 25 u, melted the middle of the stack at 5000 K, held it at 3200 K for 4.5 ps, cooled it to 1400 K in 9 ps and then to 100 K, and relaxed it. r²SCAN at 500 eV (PAW, Γ point, dipole correction) then relaxed it for up to 12 steps, towards 0.12 eV/Å. Atoms tagged 0 stayed where the potentials put them, and those tagged 2 moved as one body. The undoped stacks' and crystalline oxides' values were calculated beforehand in the DFT code, with the same PAW files. A threshold shift is the vacuum step of a blank, which is the same stack with a layer of HfO₂, less this stack's.", "check_against_measurements": "This method missed its check: for six elements, differences between mean shifts were 0.32 V off, where 0.25 was allowed and predicting no change gives 0.44. That supports a large change's direction, and not its size. The other quantities are unchecked. No measured shift was compared for Pb. No measured shift was compared for Th.", "limits": "There is no silicon channel, gate metal or fixed charge, and the layer was put at the interface by hand. The potentials have no explicit long-range electrostatics. PET-MAD's energies favour large dipoles more than r²SCAN's do, so it probably exaggerates differences between layers. The slab's free faces can set its gap. The melt's height is fixed by an assumed volume for each oxide, which the added thickness mostly repeats.", "note": "This is one small glass. Its step scatters from glass to glass by 0.6 to 1.2 V, depending on the layer, so only the mean of many is a prediction. A state's shares are as the DFT code divides it among the atoms, and another division would give other shares.", "zero_of_the_shifts": "The blank only adds HfO₂ to HfO₂, which should shift nothing, yet its vacuum step lies 0.26 ± 0.05 V from that of the stack with no layer, for an unknown cause. So the zero of these shifts is unsure by about that much, and those from the blank were mostly more negative than the measured ones.", "threshold_shift_of_all_cells_V": {"mean": -0.705, "standard_error": 0.078, "cells": 128, "mean_from_the_stack_with_no_layer": -0.44}, "r2SCAN": {"vacuum_step_hafnia_less_silica_eV": -1.345, "slab_gap_eV": 3.133, "highest_filled_state_shares": {"O": 0.71, "Si": 0.03, "Hf": 0.02, "Th": 0.0, "Pb": 0.25}, "lowest_empty_state_shares": {"O": 0.37, "Si": 0.01, "Hf": 0.04, "Th": 0.01, "Pb": 0.57}, "threshold_shift_V": 0.377, "largest_force_left_eV_per_angstrom": 0.119, "dopants": {"Pb": {"effective_coordination_number": 3.52, "oxygen_bond_angstrom": 2.354, "share_of_its_oxygens_on_Si": 0.56, "share_of_its_oxygens_on_Hf": 0.44}, "Th": {"effective_coordination_number": 6.22, "oxygen_bond_angstrom": 2.364, "share_of_its_oxygens_on_Si": 0.08, "share_of_its_oxygens_on_Hf": 0.92}}, "Si_O_Si_bridges": 44, "oxygens_on_one_Si": 8, "O_O_bonds": 0}, "structure_from_the_learned_potentials": {"cell_angstrom": [10.5, 10.5, 30.0], "elements": "O O O Si O O Si O O Si Si Si O O Si Si O Si O Si O Si Si Si O O Si O Si O O O Si Si O O Si O O Si O O Si O O O O O O O O O O Si O Si Si O O Si O O O O O O O O Si O O O O Hf Hf O O O O O O O O Hf Hf O O Hf O O O Hf O O O O Hf Hf O O O O Hf O Hf O O O Hf O Hf Hf O O O O O Hf Hf Hf O O O Hf Hf O O Hf O Hf O O O Hf O Hf O O O O Hf O Hf O Th Pb Th O O O Pb O Pb Pb Pb O O Pb O O O O", "tags": "011011110011110001000010000011011101011110111101000011001110011110001010212112212221211212111111112222111222212212111221122122111222221121122211111111111111111111", "positions_angstrom": [[9.99, 1.163, 5.505], [7.116, 0.719, 11.45], [2.401, 0.15, 11.631], [6.334, 0.602, 7.295], [10.33, 7.978, 9.393], [7.663, 5.322, 12.562], [8.397, 4.033, 11.939], [0.56, 9.057, 11.471], [8.33, 4.993, 7.997], [7.31, 4.896, 9.261], [10.424, 1.665, 9.352], [4.16, 8.573, 9.933], [8.503, 9.382, 10.438], [0.582, 2.664, 10.404], [10.016, 8.405, 7.885], [2.273, 7.023, 7.115], [2.165, 5.665, 6.217], [7.553, 6.702, 11.686], [5.89, 4.426, 8.581], [10.462, 2.546, 6.294], [2.137, 4.033, 8.286], [7.879, 7.685, 6.071], [3.709, 3.545, 11.753], [8.198, 4.75, 6.38], [9.816, 9.944, 7.384], [5.176, 10.099, 6.743], [4.969, 8.501, 6.965], [7.59, 0.715, 6.276], [7.828, 1.178, 12.848], [7.162, 6.276, 10.133], [8.616, 7.689, 7.509], [4.654, 4.28, 12.808], [0.844, 3.916, 11.367], [9.708, 8.402, 10.803], [2.608, 6.528, 8.64], [7.96, 3.876, 10.375], [9.007, 10.452, 6.06], [2.13, 3.56, 12.3], [3.647, 4.412, 10.349], [7.8, 0.265, 10.041], [4.741, 9.95, 10.692], [3.49, 7.952, 6.52], [10.178, 0.226, 14.443], [9.109, 7.24, 11.71], [8.896, 1.398, 9.741], [9.339, 0.598, 13.046], [8.546, 9.016, 5.308], [9.993, 4.192, 12.192], [6.987, 0.029, 8.66], [0.841, 7.789, 7.164], [8.214, 6.169, 5.538], [1.482, 3.083, 5.933], [6.525, 7.645, 12.426], [4.035, 0.399, 11.829], [6.249, 7.796, 6.227], [5.566, 3.624, 7.182], [2.473, 5.122, 9.449], [1.319, 0.472, 14.466], [0.755, 0.294, 9.479], [2.477, 4.132, 6.701], [10.492, 2.224, 7.877], [7.896, 2.8, 12.828], [2.632, 9.08, 9.515], [3.983, 7.358, 10.935], [3.625, 6.248, 15.643], [5.664, 2.043, 7.495], [4.088, 3.887, 6.554], [4.992, 8.235, 8.554], [1.611, 9.876, 10.45], [6.736, 4.058, 6.134], [1.202, 5.225, 10.472], [9.41, 3.754, 5.95], [3.495, 0.453, 22.678], [8.712, 0.572, 20.533], [2.082, 5.709, 23.163], [4.793, 5.766, 20.764], [4.214, 10.386, 13.354], [8.703, 2.211, 24.643], [8.705, 9.207, 24.644], [2.255, 7.5, 19.055], [0.967, 0.46, 22.878], [6.218, 3.961, 22.878], [0.645, 9.21, 24.69], [8.84, 3.774, 20.691], [9.999, 0.459, 24.27], [9.629, 1.403, 18.8], [9.942, 9.45, 20.483], [2.083, 9.209, 23.164], [1.789, 9.029, 17.061], [8.704, 5.711, 24.645], [9.781, 9.483, 17.726], [0.984, 2.357, 19.335], [7.54, 2.297, 21.006], [4.719, 9.148, 20.533], [10.176, 2.208, 21.013], [4.564, 2.057, 16.519], [3.207, 7.525, 17.093], [5.712, 1.953, 18.222], [8.746, 7.454, 22.686], [3.453, 9.207, 24.636], [8.747, 0.455, 22.687], [0.645, 2.21, 24.691], [8.636, 7.606, 20.506], [4.608, 7.287, 18.518], [1.16, 5.657, 19.125], [6.219, 0.462, 22.878], [3.494, 3.957, 22.68], [0.966, 3.959, 22.875], [4.746, 7.459, 24.265], [2.196, 5.736, 20.997], [7.335, 9.211, 23.171], [2.081, 2.211, 23.163], [7.497, 9.281, 21.023], [5.893, 2.21, 24.692], [7.271, 2.317, 16.973], [5.194, 3.231, 19.547], [4.353, 0.505, 18.718], [4.746, 0.459, 24.264], [9.999, 3.959, 24.269], [8.579, 0.706, 17.225], [2.556, 2.153, 20.929], [0.968, 7.459, 22.877], [6.22, 7.461, 22.88], [3.762, 4.112, 20.587], [4.746, 3.959, 24.264], [5.893, 5.709, 24.692], [10.247, 4.187, 19.281], [3.704, 7.381, 20.541], [10.286, 7.118, 19.455], [7.333, 2.211, 23.17], [3.452, 2.208, 24.634], [3.454, 5.711, 24.635], [0.646, 5.708, 24.69], [9.999, 7.459, 24.269], [4.347, 9.16, 16.471], [0.771, 9.004, 19.038], [3.496, 7.455, 22.679], [8.052, 5.651, 20.982], [2.195, 9.136, 21.026], [8.744, 3.958, 22.687], [7.334, 5.71, 23.172], [5.893, 9.212, 24.691], [3.344, 0.204, 20.532], [7.375, 9.621, 16.587], [6.042, 9.017, 18.556], [2.282, 4.519, 15.721], [2.714, 0.588, 16.727], [7.173, 0.57, 18.952], [6.839, 0.905, 14.101], [9.557, 1.154, 15.588], [1.947, 9.023, 13.621], [1.773, 0.35, 19.14], [5.937, 9.316, 14.549], [6.146, 2.946, 14.992], [4.529, 6.587, 12.922], [1.488, 2.23, 17.343], [7.615, 7.578, 18.836], [9.07, 7.96, 16.313], [2.389, 3.99, 19.1], [1.47, 5.958, 17.177], [10.063, 9.108, 14.604], [4.224, 1.996, 11.552]]}, "structure_after_r2SCAN": {"cell_angstrom": [10.5, 10.5, 30.0], "elements": "O O O Si O O Si O O Si Si Si O O Si Si O Si O Si O Si Si Si O O Si O Si O O O Si Si O O Si O O Si O O Si O O O O O O O O O O Si O Si Si O O Si O O O O O O O O Si O O O O Hf Hf O O O O O O O O Hf Hf O O Hf O O O Hf O O O O Hf Hf O O O O Hf O Hf O O O Hf O Hf Hf O O O O O Hf Hf Hf O O O Hf Hf O O Hf O Hf O O O Hf O Hf O O O O Hf O Hf O Th Pb Th O O O Pb O Pb Pb Pb O O Pb O O O O", "tags": "011011110011110001000010000011011101011110111101000011001110011110001010212112212221211212111111112222111222212212111221122122111222221121122211111111111111111111", "positions_angstrom": [[9.99, 1.163, 5.505], [7.017, 0.798, 11.372], [2.342, 0.208, 11.589], [6.334, 0.602, 7.295], [10.304, 8.001, 9.398], [7.616, 5.355, 12.532], [8.361, 4.063, 11.93], [0.549, 9.058, 11.468], [8.33, 4.993, 7.997], [7.31, 4.896, 9.261], [10.414, 1.669, 9.354], [4.143, 8.586, 9.928], [8.485, 9.422, 10.479], [0.582, 2.658, 10.408], [10.016, 8.405, 7.885], [2.273, 7.023, 7.115], [2.165, 5.665, 6.217], [7.526, 6.734, 11.65], [5.89, 4.426, 8.581], [10.462, 2.546, 6.294], [2.137, 4.033, 8.286], [7.879, 7.685, 6.071], [3.664, 3.585, 11.751], [8.198, 4.75, 6.38], [9.816, 9.944, 7.384], [5.176, 10.099, 6.743], [4.969, 8.501, 6.965], [7.59, 0.715, 6.276], [7.714, 1.229, 12.78], [7.163, 6.288, 10.101], [8.616, 7.689, 7.509], [4.597, 4.338, 12.807], [0.807, 3.923, 11.359], [9.683, 8.426, 10.808], [2.608, 6.528, 8.64], [7.953, 3.882, 10.367], [9.007, 10.452, 6.06], [2.092, 3.603, 12.305], [3.617, 4.44, 10.35], [7.784, 0.294, 10.033], [4.686, 9.962, 10.717], [3.49, 7.952, 6.52], [10.01, 0.361, 14.356], [9.09, 7.246, 11.691], [8.884, 1.42, 9.731], [9.233, 0.659, 12.915], [8.546, 9.016, 5.308], [9.957, 4.195, 12.191], [6.987, 0.029, 8.66], [0.841, 7.789, 7.164], [8.214, 6.169, 5.538], [1.482, 3.083, 5.933], [6.496, 7.695, 12.355], [3.959, 0.444, 11.821], [6.249, 7.796, 6.227], [5.566, 3.624, 7.182], [2.445, 5.129, 9.446], [1.147, 0.625, 14.387], [0.718, 0.282, 9.459], [2.477, 4.132, 6.701], [10.492, 2.224, 7.877], [7.806, 2.849, 12.81], [2.613, 9.085, 9.505], [3.964, 7.351, 10.903], [3.389, 6.559, 15.504], [5.664, 2.043, 7.495], [4.088, 3.887, 6.554], [4.992, 8.235, 8.554], [1.586, 9.882, 10.433], [6.736, 4.058, 6.134], [1.157, 5.226, 10.448], [9.41, 3.754, 5.95], [3.123, 0.772, 22.49], [8.385, 0.878, 20.351], [1.71, 6.028, 22.974], [4.438, 6.065, 20.658], [4.092, 10.478, 13.362], [8.331, 2.53, 24.454], [8.333, 9.526, 24.455], [1.935, 7.794, 18.899], [0.595, 0.779, 22.689], [5.846, 4.28, 22.69], [0.273, 9.53, 24.501], [8.491, 4.082, 20.497], [9.627, 0.778, 24.082], [9.319, 1.711, 18.627], [9.608, 9.759, 20.315], [1.711, 9.528, 22.975], [1.523, 9.319, 16.908], [8.332, 6.03, 24.457], [9.5, 9.807, 17.593], [0.655, 2.68, 19.134], [7.188, 2.608, 20.817], [4.357, 9.464, 20.364], [9.826, 2.528, 20.839], [4.286, 2.394, 16.375], [2.924, 7.807, 16.963], [5.429, 2.305, 18.063], [8.374, 7.773, 22.497], [3.081, 9.526, 24.448], [8.375, 0.774, 22.498], [0.272, 2.529, 24.502], [8.309, 7.92, 20.312], [4.309, 7.563, 18.398], [0.826, 5.972, 18.936], [5.847, 0.781, 22.689], [3.121, 4.276, 22.491], [0.593, 4.278, 22.686], [4.374, 7.778, 24.076], [1.837, 6.044, 20.813], [6.963, 9.53, 22.982], [1.709, 2.53, 22.974], [7.146, 9.586, 20.824], [5.52, 2.529, 24.503], [7.018, 2.627, 16.832], [4.876, 3.593, 19.363], [4.067, 0.865, 18.573], [4.374, 0.778, 24.075], [9.627, 4.278, 24.08], [8.288, 0.988, 17.046], [2.209, 2.487, 20.741], [0.596, 7.778, 22.688], [5.848, 7.78, 22.691], [3.415, 4.421, 20.406], [4.374, 4.278, 24.075], [5.521, 6.028, 24.503], [9.926, 4.496, 19.102], [3.368, 7.681, 20.384], [9.961, 7.436, 19.258], [6.961, 2.53, 22.981], [3.079, 2.527, 24.445], [3.081, 6.03, 24.446], [0.274, 6.027, 24.501], [9.626, 7.778, 24.08], [4.111, 9.452, 16.404], [0.48, 9.318, 18.902], [3.123, 7.774, 22.49], [7.718, 5.969, 20.793], [1.836, 9.464, 20.84], [8.372, 4.277, 22.498], [6.962, 6.029, 22.983], [5.521, 9.531, 24.502], [3.009, 0.527, 20.355], [7.096, 9.882, 16.471], [5.708, 9.338, 18.422], [2.115, 4.744, 15.682], [2.464, 0.88, 16.578], [6.862, 0.869, 18.767], [6.716, 0.938, 14.014], [9.331, 1.342, 15.422], [1.74, 9.087, 13.682], [1.475, 0.668, 18.954], [5.765, 9.391, 14.491], [5.95, 3.074, 14.767], [4.503, 6.659, 12.899], [1.196, 2.529, 17.165], [7.334, 7.904, 18.62], [8.771, 8.17, 16.331], [2.08, 4.324, 18.888], [1.206, 6.271, 16.996], [9.902, 9.252, 14.563], [4.183, 2.041, 11.55]]}, "run_times": ["melt and quench of 2 cells with the learned potential PET-MAD, 64 runs (162 atoms): 2,107 to 6,017 s each on 4 vCPUs (AMD EPYC, Intel Xeon).", "r²SCAN relaxation, 128 runs (162 atoms): 150 to 1,161 s each on 16 vCPUs (AMD EPYC, Intel Xeon).", "HSE06 single point, 4 runs (162 atoms): 513 to 1,019 s each on 16 vCPUs (AMD EPYC, Intel Xeon)."]}